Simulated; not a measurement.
{"formula": "FeCo2Al3", "space_group": "P4/mmm", "property": "surface energy and work function", "of": {"face": "(0 0 1)", "terminations": ["Fe, with Al at 1.62 Å beneath it as cut", "Al, with Co at 1.46 Å, Al at 2.91 Å and Co at 4.36 Å beneath it as cut"]}, "method": {"name": "r²SCAN on a slab", "program": "dft", "known_error": "In our r²SCAN tests on four faces of Fe and Ni, work functions were 0.25 to 1.0 eV too low, and Fe's mean surface energy matched measurement; other magnets' are untested."}, "notes": ["The slab was started in the crystal's magnetic order, and no other was tried at the face.", "The surface stress is rough: in our test on one face of a metal, it went from 0.8 to 1.9 N/m with the mesh and the thickness.", "The moments are sizes, for each element's outermost atoms, however deep those lie. Each is within a sphere whose radius is about 0.4 of its atom's shortest bond, so a change in that bond at the face changes the value by that alone.", "The cut breaks 51.3 Fe–Al (2.55 Å) bonds per nm², for the two new faces together.", "The slab's two sides differ, so its energy and stress are their means, and any pair of numbers is in the order of the terminations.", "The slab is bare and stoichiometric. A learned potential (PET-OMat) chose its cut and starting positions, from which r²SCAN relaxed it, with its middle held. A reconstruction may have been missed, and no other thickness was tried.", "The remaining notes are on the crystal's structure and ground state.", "r²SCAN puts the magnetic metals Cr, Fe and Co too low in energy beside many of their compounds, so one that has been made can seem unstable, most of all where that element is among its competing phases.", "r²SCAN can give a metal moments that are too large, or that the real one lacks, and can choose the wrong order."], "caution": "Some of these results are doubtful; see the notes after them.", "structure": {"cell": {"a": 2.791, "c": 9.054}, "sites": [["Fe", "1a", 0, 0, 0], ["Co", "2g", 0, 0, 0.3398], ["Al", "1d", 0.5, 0.5, 0.5], ["Al", "2h", 0.5, 0.5, 0.179]], "relaxed_in": "r²SCAN", "starting_structure": "a calculated one from the Alexandria database", "slab": {"atoms": 24, "thickness_A": 18.1, "surface_cell": {"a": 3.95, "b": 3.95, "gamma": 90.0}}}, "values": {"mean_surface_energy_J_per_m2": 2.61, "work_function_eV": [4.28, 4.0], "mean_tensile_surface_stress_averaged_over_directions_N_per_m": 2.1, "outer_atoms_move_out_from_slab_middle_A": [{"Fe": 0.08}, {"Al": -0.03}], "moment_within_spheres_of_topmost_atoms_μB": [{"Fe": 2.94, "Co": 0.72}, {"Fe": 2.08, "Co": 0.5}], "their_moment_within_spheres_in_the_crystal_μB": [{"Fe": 2.07, "Co": 0.65}, {"Fe": 2.07, "Co": 0.65}]}, "ground_state": {"method": "r²SCAN", "program": "dft", "energy_above_hull_meV_per_atom": 12, "magnetic_order": "antiferromagnetic"}, "notes_on_the_results": {"notes": ["Those differ slightly, which adds to the error of any difference between the runs, and can by itself fail a check."]}, "run_times": {"this_property": ["The learned potential PET-OMat, first guess at the structure, which DFT may not use (12 atoms): 13 s on 4 vCPUs (AMD EPYC).", "The learned potential PET-OMat, screening and relaxations of candidate slabs, 4 runs: from 37 s (at most 96 atoms, 1 face) to 1.9 min (at most 96 atoms, 11 faces) on 16 vCPUs, summing to 4.2 min.", "r²SCAN relaxation in a fixed cell, 3 runs (spin-polarised, cell with vacuum): from 1.9 min (72 atoms, 21 k-points, 5 steps) to 2.5 min (48 atoms, 28 k-points, 6 steps) on 16 vCPUs (AMD EPYC), summing to 6.9 min.", "r²SCAN single point, 6 runs (spin-polarised): from 18 s (12 atoms, 1,568 k-points) to 2.7 min (72 atoms, 50 k-points, cell with vacuum) on 16 vCPUs, summing to 9.4 min.", "r²SCAN relaxation in a fixed cell (24 atoms, 100 k-points, spin-polarised, cell with vacuum, 4 steps): 3.7 min on 16 vCPUs (AMD EPYC).", "r²SCAN single point (24 atoms, 196 k-points, spin-polarised, cell with vacuum): 2.8 min on 16 vCPUs (AMD EPYC).", "Together these used 7.3 vCPU-hours.", "These runs were for 4 cuts of its faces together."]}}